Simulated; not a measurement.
{"formula": "SrSeO4", "space_group": "P2_1/c", "property": "point defect", "of": {"defect": "F on O's site", "site": ["O", "4e", 0.3287, 0.6099, 0.0194]}, "method": {"name": "DD-RSH-CAM supercell at one k-point, with the atoms held where r²SCAN left them after a search in PBEsol, and corrected for its size", "program": "VASP 6.6.1, with our DFT code for the band gap and the permittivities, and pydefect 0.10.1 for the correction", "known_error": "Seventeen donors' levels were 0.19 eV from measured ones on average, but the six deeper than 0.1 eV were 0.4 off and the worst 1.7."}, "notes": ["VASP then ran DD-RSH-CAM on four of the defect's structures and on the perfect cell, with the atoms held. Those are the states that were stable in r²SCAN or might become so, and the hybrid hasn't tested any other charge. The valence-band top is the perfect cell's highest level, moved by r²SCAN's step from its k-point to the true top, and the gap of 8.6 eV is DD-RSH-CAM's by our DFT code. DD-RSH-CAM's share of exact exchange falls from 100% at short range to 35% at long range, which is the inverse of the crystal's electronic permittivity, and is half way between at 0.3 Å.", "Only the nearest neighbours are listed, so longer bonds may be left out.", "In our tests on nine oxides of Zn, Cd or main-group metals, DD-RSH-CAM's gap was always wider than the measured one, by 0.7 eV on average. So this gap may be too wide, and levels may lie nearer one edge or both than is given.", "The remaining notes are on the crystal's structure and ground state.", "The gap in r²SCAN is typically 20 to 30% too narrow, by our tests."], "caution": "Some of these results are doubtful; see the notes after them.", "structure": {"cell": {"a": 6.871, "b": 7.355, "c": 8.665, "beta": 127.03}, "sites": [["Sr", "4e", 0.1787, 0.1567, 0.2795], ["Se", "4e", 0.3085, 0.665, 0.1935], ["O", "4e", 0.1165, 0.6621, 0.6148], ["O", "4e", 0.1913, 0.5047, 0.2469], ["O", "4e", 0.3287, 0.6099, 0.0194], ["O", "4e", 0.4108, 0.2152, 0.1241]], "relaxed_in": "r²SCAN", "starting_structure": "a measured one from the Crystallography Open Database"}, "values": {"host_band_gap_eV": 8.65, "stable_charges": [1, -1], "transition_levels": [{"charges": "+1/-1", "above_valence_band_eV": 4.74, "below_conduction_band_eV": 3.91}]}, "ground_state": {"method": "r²SCAN", "program": "our DFT code", "energy_above_hull_meV_per_atom": 0, "magnetic_order": "none"}, "notes_on_the_results": {"notes": ["Charges from +1 to −1 were calculated, in a supercell of 72 atoms whose images lie 10.1 Å apart. There, at one mean-value k-point, away from Γ, VASP relaxed twelve defect structures with PBEsol, and then, with r²SCAN, the best at each charge that the defect held. A relaxation stops, often at its first step in the second functional, once it is predicted to gain under 4 meV more in the first or 8 meV in the second, and that gain is counted. One that runs out of steps may have up to 50 meV left. The size correction (after Kumagai and Oba) uses a static permittivity of 7.4 to 9.6 by axis. Of three sites it is on the one that is lowest at a charge of +1, by 0.03 and 0.18 eV in PBEsol. Its other charges were started only there, and on another site its levels may differ. Of the four sites that O has, only three were calculated.", "As the Fermi level rises through the gap, the defect's charge goes from +1 to −1. (+1/−1) lies 4.74 eV above the valence-band top and 3.91 eV below the conduction-band bottom. It takes more than one electron at once (negative U), and there the charge 0 lies 0.14 eV higher.", "Counting from the valence-band top, the study from r²SCAN's energies, in HSE06's gap of 6.0 eV, has (+1/0) unsettled at 2.31 eV; (0/−1) at 3.36 eV. That puts (0/−1) 2.61 eV below HSE06's conduction-band bottom. That study's energy at a charge of 0 isn't plain r²SCAN's, whose self-interaction tends to spread a carrier. The trapped hole's energy is taken from its orbital, as calculated in the same structure without that carrier.", "At a charge of +1, it has 1 Se at 1.80 Å, where O had 1 Se at 1.65 Å. At a charge of −1, it has 2 Se at 2.47 to 2.59 Å, 3 Sr at 2.48 to 3.03 Å and 5 O at 2.54 to 2.93 Å, where O had 1 Se at 1.65 Å, 1 Sr at 2.58 Å and 2 O at 2.59 to 3.04 Å, and lies 0.7 Å off the site, and one O atom has moved 0.8 Å away from the defect's site.", "At a charge of −1, DD-RSH-CAM leaves a force of 2.2 eV/Å, net of any in the perfect cell, on an atom, so that state might gain up to some tenths of an eV by relaxing. With self-interaction taken out, the study in r²SCAN traps a hole 3.36 eV from the valence-band top, at a charge of 0. Methods can differ by half an eV or more on such a carrier, even on one structure."]}, "run_times": {"this_property": ["Our DFT code, r²SCAN DFPT permittivity and Born charges with their ground state (24 atoms, 36 k-points, further k-points of its own for the field's response): 16 s on 16 vCPUs (AMD EPYC).", "Our DFT code, RPA@r²SCAN dielectric matrix at one q-point with its ground state (24 atoms, 2 k-points, 1,458 empty bands, 150 eV screening cutoff): 26 s on 16 vCPUs (AMD EPYC).", "Our DFT code, DD-RSH-CAM single point (24 atoms, 20 k-points): 1.8 min on 16 vCPUs (Intel Xeon).", "Our DFT code, DD-RSH-CAM's screened stand-in single point with band energies (24 atoms, 20 k-points, bands at 1 k-point): 2.6 min on 16 vCPUs (Intel Xeon).", "Our DFT code, r²SCAN single point (24 atoms, 36 k-points): 11 s on 4 vCPUs (AMD EPYC).", "Our DFT code, HSE06 single point with band energies (24 atoms, 20 k-points, bands at 1 k-point): 1.7 min on 16 vCPUs (Intel Xeon).", "Our DFT code, r²SCAN single point with band energies (24 atoms, 60 k-points, bands at 4 k-points): 24 s on 4 vCPUs (Intel Xeon Platinum 8488C).", "Our DFT code, r²SCAN DFPT Γ-point phonons, permittivity and Born charges with their ground state (24 atoms, 36 k-points, further k-points of its own for the field's response): 53 s on 16 vCPUs (AMD EPYC).", "pydefect, finite-size charge corrections, 18 runs: 2 to 5 s each on 4 vCPUs, summing to 65 s.", "Its runs, timed or not, include those on the perfect crystal, and the semilocal search for the defect's structures."]}}